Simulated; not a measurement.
{"formula": "ZrO2", "space_group": "P2_1/c", "property": "point defect", "of": {"defect": "O vacancy", "site": ["O", "4e", 0.4313, 0.1674, 0.6551]}, "method": {"name": "HSE06 supercell at one k-point, with the atoms relaxed from where r²SCAN left them after a search in PBEsol, and corrected for its size, with r²SCAN's changes of energy in a larger supercell of 144 atoms", "program": "VASP 6.6.1, with our DFT code for the band gap and the permittivities, and pydefect 0.10.1 for the correction", "known_error": "Seven anion vacancies' levels were 0.5 eV from measured ones on average; those tests had no larger supercell and no relaxation in the hybrid."}, "notes": ["An element's sites are numbered in the order in which the structure lists them.", "The remaining notes are on the crystal's structure and ground state.", "The gap in r²SCAN is typically 20 to 30% too narrow, by our tests."], "caution": "Some of these results are doubtful; see the notes after them.", "values": {"host_band_gap_eV": 5.26, "stable_charges": [2, 1, 0], "further_charges_may_be_stable": true, "transition_levels": [{"charges": "+2/+1", "above_valence_band_eV": 3.72, "below_conduction_band_eV": 1.53}, {"charges": "+1/0", "above_valence_band_eV": 4.14, "below_conduction_band_eV": 1.12}], "capture_of_a_carrier": {"charge_before": 1, "captures": "hole", "zero_phonon_line_eV": 3.72, "relaxation_energy_eV": 1.18, "mean_phonon_energy_meV": 54, "huang_rhys_factor": 22.0, "classical_barrier_to_nonradiative_capture_eV": 1.36, "emission_peak_if_radiative_eV": 2.54, "emission_width_at_300_K_eV": 0.67}}, "structure": {"cell": {"a": 5.154, "b": 5.225, "c": 5.332, "beta": 99.41}, "sites": [["Zr", "4e", 0.2239, 0.0422, 0.2903], ["O", "4e", 0.0503, 0.7427, 0.5222], ["O", "4e", 0.4313, 0.1674, 0.6551]], "relaxed_in": "r²SCAN", "starting_structure": "a measured one from the Crystallography Open Database"}, "ground_state": {"method": "r²SCAN", "program": "our DFT code", "energy_above_hull_meV_per_atom": 0, "magnetic_order": "none"}, "notes_on_the_results": {"notes": ["Charges from +2 to 0 were calculated, in a supercell of 72 atoms whose images lie 9.6 Å apart. There, at one mean-value k-point, away from Γ, VASP relaxed 16 defect structures with PBEsol, and then, with r²SCAN, the best at each charge that the defect held. A relaxation stops, often at its first step in the second functional, once it is predicted to gain under 4 meV more in the first or 8 meV in the second, and that gain is counted. One that runs out of steps may have up to 50 meV left. The size correction (after Kumagai and Oba) uses a static permittivity of 17 to 23 by axis. Each of two sites of O had its own search through the charges. The numbers here are for the site O2, on which the defect costs least in r²SCAN, to within 0.1 eV, in mid-gap.", "VASP then relaxed the perfect cell and three of the defect's structures in HSE06, on the same lattice. The perfect cell's atoms moved by up to 0.01 Å, which gained 0.03 eV, and the defect's structures were given the same moves beforehand. The valence-band top is the perfect cell's highest level, moved by r²SCAN's step from its k-point to the true top. The gap of 5.26 eV is HSE06's by our DFT code on r²SCAN's structure, plus the 0.05 eV by which relaxing widened it at the cell's k-point.", "With r²SCAN, VASP also relaxed the states that are stable or nearly so in a larger supercell, of 144 atoms whose images lie 12.5 Å apart, and corrected them likewise. That changed their energies by +0.01 eV at +2, +0.02 eV at +1 and +0.01 eV at 0. HSE06 wasn't run in that cell, and its energies at those charges are given the same changes.", "As the Fermi level rises through the gap, the defect's charge goes from +2 to +1, then 0. (+2/+1) lies 3.72 eV above the valence-band top and 1.53 eV below the conduction-band bottom. (+1/0) lies 4.14 eV above the valence-band top and 1.12 eV below the conduction-band bottom.", "Counting from the valence-band top, the study from r²SCAN's energies, in HSE06's gap of 5.21 eV on r²SCAN's structure, has (+2/+1) at 3.55 eV; (+1/0) at 4.08 eV.", "At a charge of +2, its 3 nearest Zr (at first 2.06 to 2.15 Å away) move about 0.25 Å outwards. At a charge of +1, with one unpaired electron and 78% of the atoms' spin on three Zr, its 3 nearest Zr (at first 2.06 to 2.15 Å away) move about 0.1 Å outwards. At a charge of 0, its 3 nearest Zr (at first 2.06 to 2.15 Å away) move by under 0.05 Å on average.", "The defect's own relaxation in HSE06 gained 0.01 eV at +2, 0.00 eV at +1 and 0.01 eV at 0.", "At a charge of +1 the defect can capture a hole from the valence-band top, which frees 3.72 eV. The atoms then move, by 2.7 amu^½ Å in mass-weighted distance, and give 1.18 eV to phonons, so the emission peaks at 2.54 eV. Of that relaxation, 0.37 eV is the correction for the cell's size, mostly for the ions' polarisation beyond it. The motion and its forces are only those within the cell. By the forces that set off that motion, the phonons' mean energy is 54 meV, and so the Huang–Rhys factor is 22. That makes the band 0.59 eV wide at half its height in the cold, and 0.67 eV at 300 K. The two states' parabolas cross 1.4 eV up, which is the classical barrier to capture without light. Any error in HSE06's gap passes into these energies. Stiff modes rule the phonons' mean energy, so the Huang–Rhys factor is a lower bound. In our one test, HSE06 put the emission of C in GaN 0.6 eV too low.", "No run was made at a negative charge, since the search stops where PBEsol shows no level of the defect's own for more electrons, so such a state isn't ruled out.", "The levels on the other site are only for information, and are from r²SCAN's energies in the first supercell, counted from HSE06's valence-band top. On O1 it costs 0.76 eV more in mid-gap, and has (+2/+1) at 3.23 eV; (+1/0) at 3.61 eV; (0/−1) at 4.84 eV; (−1/−2) at 5.17 eV. Another site is within 0.1 eV of the cheapest somewhere in the gap, and its donor, acceptor and deepest levels may differ from the reported site's by over 0.25 eV, so the real crystal may have both sites' levels.", "HSE06 often makes so wide a gap too narrow, by a few tenths of an eV or, in the widest, by over 2 eV, so levels may lie further from one edge or both than is given, and one just inside the true gap may be missed."]}, "run_times": {"this_property": ["Our DFT code, r²SCAN single point (12 atoms, 72 k-points): 8 s on 4 vCPUs (AMD EPYC).", "Our DFT code, HSE06 single point with band energies (12 atoms, 40 k-points, bands at 5 k-points): 29 s on 16 vCPUs (AMD EPYC).", "Our DFT code, r²SCAN single point with band energies (12 atoms, 126 k-points, bands at 4 k-points): 7 s on 4 vCPUs (AMD EPYC).", "Our DFT code, r²SCAN DFPT Γ-point phonons, permittivity and Born charges with their ground state (12 atoms, 72 k-points, further k-points of its own for the field's response): 28 s on 16 vCPUs (Intel Xeon).", "pydefect, finite-size charge corrections, 24 runs: 2 to 4 s each on 4 vCPUs, summing to 56 s.", "Its runs, timed or not, include those on the perfect crystal, and the semilocal search for the defect's structures."]}}